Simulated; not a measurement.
{"formula": "RbTl2Ga3F12", "space_group": "R-3m", "property": "band gap", "method": {"name": "HSE06, without phonons or spin–orbit coupling, but for the values that name the coupling", "program": "dft"}, "notes": ["HSE06's band edges were sought on its k-mesh, at points where the ground state's bands lie at or near their edges, and where its own levels pointed to a narrower gap. So a place that symmetry doesn't fix is usually taken from those bands, and is only rough.", "The change that spin–orbit coupling makes to the gap is from HSE06 made self-consistent with it.", "In our tests on five halides of Tl or Pb, HSE06's gap with the coupling was 0.4 to 1.0 eV narrower than the measured one.", "Coordinates of k are in the reciprocal axes of the conventional cell."], "values": {"band_gap_eV": 6.35, "gap_type": "indirect", "valence_top_at": "near k = (0.25, 0.25, 0)", "conduction_bottom_at": "zone-boundary point k = (0, 0, 1.5)", "least_direct_gap_eV": 6.47, "least_direct_gap_at": "zone-boundary point k = (0, 0, 1.5)", "band_gap_with_spin_orbit_eV": 6.24, "least_direct_gap_with_spin_orbit_eV": 6.36}, "structure": {"cell": {"a": 7.349, "c": 18.001}, "sites": [["Rb", "3a", 0, 0, 0], ["Tl", "6c", 0, 0, 0.3718], ["Ga", "9d", 0.5, 0, 0.5], ["F", "18h", 0.1247, 0.8753, 0.1487], ["F", "18h", 0.1377, 0.8623, 0.7337]], "relaxed_in": "r²SCAN", "starting_structure": "a calculated one from the Alexandria database"}, "ground_state": {"method": "r²SCAN", "program": "dft", "energy_above_hull_meV_per_atom": 7, "band_gap_eV": 5.63, "band_gap_with_spin_orbit_eV": 5.52, "magnetic_order": "none"}, "notes_on_the_results": {"on_the_method": {"known_error": "In our tests on 19 halides to which it gave over 6 eV, HSE06 was 2 eV narrower than the measured gap on average."}}, "run_times": {"this_property": ["HSE06 single point with band energies, 2 runs (18 atoms, 16 k-points): 23 s (bands at 2 k-points) and 24 s (bands at 3 k-points) on 16 vCPUs (Intel Xeon).", "HSE06+SOC single point with band energies (18 atoms, 16 k-points, bands at 2 k-points): 3.3 min on 16 vCPUs (Intel Xeon).", "Together these used 65 vCPU-minutes."]}}